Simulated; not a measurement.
{"material": "Al₀.₄₃₇₅Ga₀.₅₆₂₅N/In₀.₁₂₅Al₀.₃₇₅Ga₀.₅N on GaN(0001)", "family": "junctions of wurtzite nitrides and oxides", "design": {"substrate": "GaN", "face": "0001", "first": "Al0.4375Ga0.5625N", "second": "In0.125Al0.375Ga0.5N"}, "junction": "Al₀.₄₃₇₅Ga₀.₅₆₂₅N/In₀.₁₂₅Al₀.₃₇₅Ga₀.₅N on GaN(0001)", "substrate": "GaN", "face": "0001", "method": "VASP 6.6.1, with our DFT code for larger cells. Each layer is strained to the substrate's lattice and relaxed in r²SCAN+rVV10. Its band edges are HSE06's, plus the shift that spin–orbit coupling gives the valence edge in r²SCAN. A superlattice of the two, relaxed in r²SCAN, lines them up. An alloy's conduction edge is the centre of its lowest unfolded valley. For the second layer, our DFT code then relaxed the small cell and several random ones of 256 atoms in r²SCAN+rVV10, under the same strain, and calculated their levels in HSE06. The random cells' mean edges take the place of the small cell's. They are lined up with that cell by the mean potential at their atoms. The two programs' energies are matched at the small cell's highest filled and lowest empty levels, and our DFT code's unfolded weights are scaled to match VASP's in the small cell. The superlattice, the spin–orbit shift and the structures that are shown are the small cell's.", "check_against_measurements": {"summary": "Against ten measured wurtzite junctions, all with GaN or ZnO as one side, changes in the barrier for holes were worse than predicting none. That comes from ScAlN on GaN, which missed a second-hand value (Jin et al., 2020, as quoted by Lonergan et al., 2026) by 0.79 eV. Our DFT code gives the same barrier within 0.01, and the cause is unchecked. Scandium was left out of these rules after that was seen. The other nine missed by 0.07 on average, where their measured barriers average only 0.11 and none is over 0.25, so they miss the bar too. Of four barriers for electrons, two came out at about half the measured value, and one at over twice it. Larger barriers are unchecked, and the gaps weren't scored.", "properties": {"barrier for electrons": {"bar": "missed, with only four measured junctions against the six needed, which were 0.18 eV off on barriers that average 0.33", "least_change_taken_as_resolved": "0.35 eV"}, "barrier for holes": {"bar": "missed, with an error in a change of 0.25 eV, or 0.09 without one junction with scandium, where predicting no change has 0.17 and the bar is half of that", "least_change_taken_as_resolved": "0.35 eV"}}, "failed": {"barrier for holes, counting one junction with scandium, which was then left out of the family": "an error in a change of 0.25 eV, against a bar of 0.09 and 0.17 for predicting no change"}}, "limits": "The atoms are at rest and the interfaces abrupt. Each layer is taken as coherent and uniform, whether or not it could be grown so. This method's gaps are mostly too small, by up to about 0.3 eV in cubic III–V compounds, 0.5 in cubic II–VI ones and 0.9 in ZnO, so it can close a narrow gap that is really open. On this polar face the layers' polarisation gives them fields. The barriers are the steps at the interfaces, without those. In the second layer, the small cell lines indium up in a chain, which tends to lift and split its top valence levels. That is why the edges are from larger cells. The splitting and the structures that are shown, the superlattice's too, have the chain, and aren't the random alloy's. The random cells' standard errors are only from the scatter between them, and their edges aren't known to have converged with their size. In the second layer, the highest level of some random cells is a tail state with little of Γ's weight, and their band itself lies lower. The alloy of the first layer has only its small cell. An alloy's small cell can split its top valence bands without any strain, which lifts its valence edge. The small cell also mixes the valleys, so the conduction edge can lie 0.3 eV or more above the cell's lowest level, and is then uncertain by about 0.1. The line-up is the mean over two cuts of the alloy's cell, of which the first is shown. The check against measurements was made without the larger cells, so it doesn't test that step.", "definition": "A barrier is the step in energy that a carrier meets in passing from the first layer into the second, as the mean of the superlattice's two interfaces. For electrons it is the second layer's conduction edge less the first's, and for holes the first layer's valence edge less the second's.", "barriers_eV": {"HSE06": {"electrons": -0.453, "holes": -0.112}, "HSE06 with spin–orbit coupling": {"electrons": -0.453, "holes": -0.113}}, "alignment_as_calculated": "of type I, with both carriers in the second layer, though its smaller barrier is near enough to zero for the method's error to change the type", "fields_along_0001_in_the_superlattices_layers_MV_per_cm": [1.8, -1.7], "first_layer": {"material": "Al0.4375Ga0.5625N", "cell": "one special quasirandom structure of 32 atoms", "unstrained_a_by_Vegards_law_A": 3.147, "mean_strain_in_plane_percent": 1.11, "strain_along_growth_axis_percent": -0.41, "mean_tensile_stress_in_plane_GPa": 5.3, "mean_bond_lengths_A": {"Al–N": 1.905, "Ga–N": 1.956}, "band_gap_eV": {"HSE06": 4.002, "HSE06 with spin–orbit coupling": 4.003}, "HSE06_valleys_above_conduction_edge_eV": {"Γ": [0.0], "U": [1.68, 1.68, 1.68], "M": [2.38, 2.34, 2.36], "K": [2.34]}, "r2SCAN_splitting_of_top_two_valence_bands_by_strain_and_the_cells_low_symmetry_eV": 0.102, "structure_before_relaxing": {"cell_A": [[6.364, 0.0, 0.0], [-3.182, 5.511, 0.0], [0.0, 0.0, 10.111]], "symbols": ["Al", "N", "Al", "N", "Ga", "N", "Ga", "N", "Al", "N", "Al", "N", "Ga", "N", "Ga", "N", "Ga", "N", "Ga", "N", "Al", "N", "Ga", "N", "Ga", "N", "Al", "N", "Ga", "N", "Al", "N"], "positions_A": [[0.0, 1.837, 1.264], [0.0, 1.837, 3.16], [1.591, 0.919, 3.792], [1.591, 0.919, 0.632], [0.0, 1.837, 6.319], [0.0, 1.837, 8.215], [1.591, 0.919, 8.847], [1.591, 0.919, 5.687], [-1.591, 4.593, 1.264], [-1.591, 4.593, 3.16], [0.0, 3.674, 3.792], [0.0, 3.674, 0.632], [-1.591, 4.593, 6.319], [-1.591, 4.593, 8.215], [0.0, 3.674, 8.847], [0.0, 3.674, 5.687], [3.182, 1.837, 1.264], [3.182, 1.837, 3.16], [4.773, 0.919, 3.792], [4.773, 0.919, 0.632], [3.182, 1.837, 6.319], [3.182, 1.837, 8.215], [4.773, 0.919, 8.847], [4.773, 0.919, 5.687], [1.591, 4.593, 1.264], [1.591, 4.593, 3.16], [3.182, 3.674, 3.792], [3.182, 3.674, 0.632], [1.591, 4.593, 6.319], [1.591, 4.593, 8.215], [3.182, 3.674, 8.847], [3.182, 3.674, 5.687]]}, "structure_after_relaxing": {"cell_A": [[6.364, 0.0, 0.0], [-3.182, 5.511, 0.0], [0.0, 0.0, 10.137]], "symbols": ["Al", "N", "Al", "N", "Ga", "N", "Ga", "N", "Al", "N", "Al", "N", "Ga", "N", "Ga", "N", "Ga", "N", "Ga", "N", "Al", "N", "Ga", "N", "Ga", "N", "Al", "N", "Ga", "N", "Al", "N"], "positions_A": [[0.004, 1.837, 1.272], [0.036, 1.854, 3.171], [1.59, 0.916, 3.771], [1.558, 0.897, 0.693], [0.008, 1.84, 6.3], [0.004, 1.841, 8.246], [1.594, 0.918, 8.867], [1.627, 0.935, 5.672], [-1.596, 4.592, 1.271], [-1.597, 4.593, 3.182], [-0.005, 3.673, 3.758], [-0.037, 3.655, 0.704], [-1.592, 4.592, 6.301], [-1.624, 4.574, 8.258], [-0.006, 3.675, 8.879], [-0.002, 3.676, 5.651], [3.18, 1.845, 1.264], [3.147, 1.861, 3.213], [4.774, 0.922, 3.787], [4.807, 0.941, 0.676], [3.174, 1.842, 6.308], [3.175, 1.878, 8.216], [4.767, 0.924, 8.853], [4.738, 0.937, 5.739], [1.601, 4.588, 1.263], [1.597, 4.553, 3.218], [3.188, 3.675, 3.786], [3.222, 3.694, 0.616], [1.592, 4.583, 6.311], [1.621, 4.569, 8.273], [3.185, 3.67, 8.855], [3.184, 3.634, 5.678]]}}, "second_layer": {"material": "In0.125Al0.375Ga0.5N", "cell": "one special quasirandom structure of 32 atoms, and 12 random cells of 256 for its edges", "unstrained_a_by_Vegards_law_A": 3.197, "mean_strain_in_plane_percent": -0.47, "strain_along_growth_axis_percent": 0.5, "mean_tensile_stress_in_plane_GPa": -1.8, "mean_bond_lengths_A": {"Al–N": 1.903, "Ga–N": 1.951, "In–N": 2.091}, "band_gap_eV": {"HSE06": 3.437, "HSE06 with spin–orbit coupling": 3.436}, "standard_errors_of_the_random_cells_mean_eV": {"valence_edge": 0.015, "conduction_edge": 0.004, "gap": 0.018}, "small_cells_HSE06_valleys_above_its_own_conduction_edge_eV": {"Γ": [0.0], "U": [1.97, 1.94, 1.94], "K": [2.6], "M": [2.92, 2.81, 2.81]}, "small_cells_r2SCAN_splitting_of_top_two_valence_bands_by_strain_and_its_low_symmetry_eV": 0.23, "small_cells_own_highest_level_above_the_valence_edge_eV": 0.18, "structure_before_relaxing": {"cell_A": [[6.364, 0.0, 0.0], [-3.182, 5.511, 0.0], [0.0, 0.0, 10.367]], "symbols": ["Al", "N", "Ga", "N", "In", "N", "Ga", "N", "Al", "N", "Ga", "N", "In", "N", "Ga", "N", "Ga", "N", "Ga", "N", "Al", "N", "Al", "N", "Ga", "N", "Ga", "N", "Al", "N", "Al", "N"], "positions_A": [[0.0, 1.837, 1.296], [0.0, 1.837, 3.24], [1.591, 0.919, 3.888], [1.591, 0.919, 0.648], [0.0, 1.837, 6.48], [0.0, 1.837, 8.423], [1.591, 0.919, 9.071], [1.591, 0.919, 5.832], [-1.591, 4.593, 1.296], [-1.591, 4.593, 3.24], [0.0, 3.674, 3.888], [0.0, 3.674, 0.648], [-1.591, 4.593, 6.48], [-1.591, 4.593, 8.423], [0.0, 3.674, 9.071], [0.0, 3.674, 5.832], [3.182, 1.837, 1.296], [3.182, 1.837, 3.24], [4.773, 0.919, 3.888], [4.773, 0.919, 0.648], [3.182, 1.837, 6.48], [3.182, 1.837, 8.423], [4.773, 0.919, 9.071], [4.773, 0.919, 5.832], [1.591, 4.593, 1.296], [1.591, 4.593, 3.24], [3.182, 3.674, 3.888], [3.182, 3.674, 0.648], [1.591, 4.593, 6.48], [1.591, 4.593, 8.423], [3.182, 3.674, 9.071], [3.182, 3.674, 5.832]]}, "structure_after_relaxing": {"cell_A": [[6.364, 0.0, 0.0], [-3.182, 5.511, 0.0], [0.0, 0.0, 10.39]], "symbols": ["Al", "N", "Ga", "N", "In", "N", "Ga", "N", "Al", "N", "Ga", "N", "In", "N", "Ga", "N", "Ga", "N", "Ga", "N", "Al", "N", "Al", "N", "Ga", "N", "Ga", "N", "Al", "N", "Al", "N"], "positions_A": [[-0.019, 1.826, 1.28], [-0.022, 1.824, 3.188], [1.598, 0.923, 3.809], [1.56, 0.901, 0.739], [0.01, 1.843, 6.513], [-0.026, 1.822, 8.635], [1.612, 0.931, 9.181], [1.732, 1.0, 5.73], [-1.61, 4.582, 1.28], [-1.613, 4.58, 3.188], [0.007, 3.679, 3.809], [-0.031, 3.656, 0.739], [-1.581, 4.598, 6.513], [-1.617, 4.578, 8.635], [0.021, 3.686, 9.181], [0.141, 3.756, 5.73], [3.191, 1.843, 1.28], [3.196, 1.845, 3.212], [4.756, 0.909, 3.88], [4.791, 0.929, 0.612], [3.183, 1.838, 6.481], [3.214, 1.856, 8.433], [4.757, 0.909, 9.105], [4.652, 0.849, 5.844], [1.6, 4.598, 1.28], [1.605, 4.601, 3.212], [3.165, 3.664, 3.88], [3.2, 3.685, 0.612], [1.592, 4.593, 6.481], [1.623, 4.611, 8.433], [3.166, 3.665, 9.105], [3.061, 3.604, 5.844]]}}, "superlattice_before_relaxing": {"cell_A": [[6.364, 0.0, 0.0], [-3.182, 5.511, 0.0], [0.0, 0.0, 30.789]], "symbols": ["Al", "N", "Al", "N", "Ga", "N", "Ga", "N", "Al", "N", "Al", "N", "Ga", "N", "Ga", "N", "Ga", "N", "Ga", "N", "Al", "N", "Ga", "N", "Ga", "N", "Al", "N", "Ga", "N", "Al", "N", "Al", "N", "Al", "N", "Al", "N", "Al", "N", "Ga", "N", "Ga", "N", "Ga", "N", "Al", "N", "Al", "N", "Ga", "N", "In", "N", "Ga", "N", "Al", "N", "Ga", "N", "In", "N", "Ga", "N", "Ga", "N", "Ga", "N", "Al", "N", "Al", "N", "Ga", "N", "Ga", "N", "Al", "N", "Al", "N", "Al", "N", "Ga", "N", "Al", "N", "Ga", "N", "Ga", "N", "Ga", "N", "Ga", "N", "Ga", "N"], "positions_A": [[0.004, 1.837, 1.272], [0.036, 1.854, 3.171], [1.59, 0.916, 3.771], [1.558, 0.897, 0.693], [0.008, 1.84, 6.3], [0.004, 1.841, 8.246], [1.594, 0.918, 8.867], [1.627, 0.935, 5.672], [-1.596, 4.592, 1.271], [-1.597, 4.593, 3.182], [-0.005, 3.673, 3.758], [-0.037, 3.655, 0.704], [-1.592, 4.592, 6.301], [-1.624, 4.574, 8.258], [-0.006, 3.675, 8.879], [-0.002, 3.676, 5.651], [3.18, 1.845, 1.264], [3.147, 1.861, 3.213], [4.774, 0.922, 3.787], [4.807, 0.941, 0.676], [3.174, 1.842, 6.308], [3.175, 1.878, 8.216], [4.767, 0.924, 8.853], [4.738, 0.937, 5.739], [1.601, 4.588, 1.263], [1.597, 4.553, 3.218], [3.188, 3.675, 3.786], [3.222, 3.694, 0.616], [1.592, 4.583, 6.311], [1.621, 4.569, 8.273], [3.185, 3.67, 8.855], [3.184, 3.634, 5.678], [0.004, 1.837, 11.409], [0.036, 1.854, 13.307], [1.59, 0.916, 13.907], [1.558, 0.897, 10.829], [-1.596, 4.592, 11.408], [-1.597, 4.593, 13.318], [-0.005, 3.673, 13.894], [-0.037, 3.655, 10.84], [3.18, 1.845, 11.401], [3.147, 1.861, 13.349], [4.774, 0.922, 13.923], [4.807, 0.941, 10.812], [1.601, 4.588, 11.399], [1.597, 4.553, 13.354], [3.188, 3.675, 13.922], [3.222, 3.694, 10.752], [-0.019, 1.826, 16.485], [-0.022, 1.824, 18.392], [1.598, 0.923, 19.014], [1.56, 0.901, 15.944], [0.01, 1.843, 21.718], [-0.026, 1.822, 23.84], [1.612, 0.931, 24.386], [1.732, 1.0, 20.935], [-1.61, 4.582, 16.485], [-1.613, 4.58, 18.392], [0.007, 3.679, 19.014], [-0.031, 3.656, 15.944], [-1.581, 4.598, 21.718], [-1.617, 4.578, 23.84], [0.021, 3.686, 24.386], [0.141, 3.756, 20.935], [3.191, 1.843, 16.485], [3.196, 1.845, 18.417], [4.756, 0.909, 19.085], [4.791, 0.929, 15.817], [3.183, 1.838, 21.686], [3.214, 1.856, 23.638], [4.757, 0.909, 24.31], [4.652, 0.849, 21.049], [1.6, 4.598, 16.485], [1.605, 4.601, 18.417], [3.165, 3.664, 19.085], [3.2, 3.685, 15.817], [1.592, 4.593, 21.686], [1.623, 4.611, 23.638], [3.166, 3.665, 24.31], [3.061, 3.604, 21.049], [-0.019, 1.826, 26.875], [-0.022, 1.824, 28.782], [1.598, 0.923, 29.404], [1.56, 0.901, 26.334], [-1.61, 4.582, 26.875], [-1.613, 4.58, 28.782], [0.007, 3.679, 29.404], [-0.031, 3.656, 26.334], [3.191, 1.843, 26.875], [3.196, 1.845, 28.807], [4.756, 0.909, 29.475], [4.791, 0.929, 26.207], [1.6, 4.598, 26.875], [1.605, 4.601, 28.807], [3.165, 3.664, 29.475], [3.2, 3.685, 26.207]]}, "superlattice_after_relaxing": {"cell_A": [[6.364, 0.0, 0.0], [-3.182, 5.511, 0.0], [0.0, 0.0, 30.789]], "symbols": ["Al", "N", "Al", "N", "Ga", "N", "Ga", "N", "Al", "N", "Al", "N", "Ga", "N", "Ga", "N", "Ga", "N", "Ga", "N", "Al", "N", "Ga", "N", "Ga", "N", "Al", "N", "Ga", "N", "Al", "N", "Al", "N", "Al", "N", "Al", "N", "Al", "N", "Ga", "N", "Ga", "N", "Ga", "N", "Al", "N", "Al", "N", "Ga", "N", "In", "N", "Ga", "N", "Al", "N", "Ga", "N", "In", "N", "Ga", "N", "Ga", "N", "Ga", "N", "Al", "N", "Al", "N", "Ga", "N", "Ga", "N", "Al", "N", "Al", "N", "Al", "N", "Ga", "N", "Al", "N", "Ga", "N", "Ga", "N", "Ga", "N", "Ga", "N", "Ga", "N"], "positions_A": [[-0.004, 1.834, 1.244], [0.029, 1.852, 3.147], [1.583, 0.912, 3.759], [1.541, 0.888, 0.64], [0.002, 1.837, 6.298], [-0.001, 1.838, 8.246], [1.59, 0.916, 8.872], [1.621, 0.933, 5.662], [-1.599, 4.59, 1.249], [-1.599, 4.591, 3.161], [-0.013, 3.669, 3.75], [-0.051, 3.647, 0.644], [-1.6, 4.589, 6.296], [-1.63, 4.572, 8.256], [-0.01, 3.674, 8.883], [-0.009, 3.672, 5.643], [3.166, 1.831, 1.236], [3.138, 1.853, 3.189], [4.766, 0.919, 3.774], [4.801, 0.934, 0.647], [3.168, 1.84, 6.303], [3.171, 1.877, 8.216], [4.763, 0.922, 8.864], [4.732, 0.934, 5.728], [1.579, 4.583, 1.241], [1.585, 4.549, 3.198], [3.18, 3.67, 3.763], [3.212, 3.692, 0.638], [1.587, 4.579, 6.306], [1.619, 4.567, 8.272], [3.181, 3.668, 8.864], [3.178, 3.63, 5.661], [0.006, 1.84, 11.425], [0.044, 1.862, 13.321], [1.586, 0.914, 13.944], [1.557, 0.897, 10.838], [-1.594, 4.592, 11.424], [-1.588, 4.595, 13.335], [-0.006, 3.672, 13.942], [-0.038, 3.655, 10.845], [3.177, 1.844, 11.426], [3.148, 1.861, 13.382], [4.787, 0.926, 13.939], [4.805, 0.94, 10.828], [1.596, 4.585, 11.422], [1.595, 4.551, 13.38], [3.196, 3.683, 13.943], [3.221, 3.693, 10.766], [0.01, 1.843, 16.474], [0.001, 1.837, 18.384], [1.613, 0.93, 19.013], [1.558, 0.899, 15.854], [0.015, 1.845, 21.717], [-0.026, 1.822, 23.848], [1.615, 0.933, 24.387], [1.74, 1.003, 20.939], [-1.586, 4.595, 16.466], [-1.593, 4.591, 18.378], [0.021, 3.687, 19.013], [-0.033, 3.655, 15.852], [-1.576, 4.602, 21.72], [-1.617, 4.577, 23.85], [0.025, 3.688, 24.387], [0.148, 3.76, 20.939], [3.188, 1.847, 16.453], [3.199, 1.849, 18.396], [4.767, 0.915, 19.055], [4.819, 0.945, 15.881], [3.194, 1.843, 21.68], [3.219, 1.858, 23.645], [4.758, 0.909, 24.324], [4.661, 0.853, 21.034], [1.603, 4.592, 16.453], [1.611, 4.601, 18.396], [3.177, 3.671, 19.06], [3.23, 3.702, 15.828], [1.602, 4.599, 21.68], [1.628, 4.614, 23.645], [3.166, 3.665, 24.324], [3.07, 3.61, 21.038], [-0.016, 1.828, 26.879], [-0.016, 1.828, 28.783], [1.568, 0.904, 29.453], [1.56, 0.901, 26.339], [-1.606, 4.584, 26.877], [-1.606, 4.583, 28.78], [-0.024, 3.661, 29.455], [-0.031, 3.656, 26.339], [3.181, 1.836, 26.907], [3.174, 1.832, 28.86], [4.773, 0.918, 29.479], [4.786, 0.926, 26.234], [1.59, 4.592, 26.907], [1.582, 4.588, 28.86], [3.183, 3.675, 29.474], [3.194, 3.681, 26.234]]}, "run_times": ["r²SCAN+rVV10 relaxation of the 32-atom cell in our DFT code (32 atoms): 13 s on 16 vCPUs (AMD EPYC).", "HSE06 levels of the 32-atom cell in our DFT code (32 atoms): 69 s on 16 vCPUs (Intel Xeon).", "r²SCAN+rVV10 relaxation of a random cell of 256 atoms in our DFT code, 12 runs (256 atoms): 131 to 962 s each on 32 vCPUs (AMD EPYC, Intel Xeon).", "HSE06 levels of a random cell of 256 atoms in our DFT code, 6 runs (256 atoms): 112 to 380 s each on 32 vCPUs (AMD EPYC, Intel Xeon).", "HSE06 levels of a random cell of 256 atoms in our DFT code, 6 runs (256 atoms): 15 to 24 s each on one H100."]}